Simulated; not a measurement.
{"formula": "Mn2Mo3O8", "space_group": "P6_3mc", "property": "relaxed structure and ground state", "method": {"name": "SCAN", "program": "VASP 6.6.1", "in_general": "The crystal is relaxed with density functional theory in VASP, a plane-wave PAW code, using SCAN, a meta-GGA functional, with spin. DFT starts from a learned potential's guess (PET-MAD or PET-OMat) where that lies near the starting structure, and from the starting structure too where the guess goes far. A few collinear magnetic orders are tried wherever a moment survives, and the relaxation keeps the starting symmetry unless such an order lowers it. All this is at 0 K, for perfectly ordered crystals, without zero-point energy, spin–orbit coupling, a Hubbard U or long-range dispersion forces. VASP gives the energies, forces and stresses, and our own optimiser moves the atoms and the cell, with the stress corrected for the finite cutoff."}, "structure": {"cell": {"a": 5.774, "c": 10.204}, "sites": [["Mn", "2b", "1/3", "2/3", 0], ["Mn", "2b", "1/3", "2/3", 0.4367], ["Mo", "6c", 0.1451, 0.8549, 0.7019], ["O", "2a", 0, 0, 0.0629], ["O", "2b", "1/3", "2/3", 0.8035], ["O", "6c", 0.1644, 0.8356, 0.3177], ["O", "6c", 0.4882, 0.5118, 0.591]], "relaxed_in": "SCAN", "starting_structure": "a measured one from the Crystallography Open Database", "before_relaxation": {"space_group": "P6_3mc", "cell": {"a": 5.8, "c": 10.242}, "sites": [["Mn", "2b", "1/3", "2/3", 0], ["Mn", "2b", "1/3", "2/3", 0.4382], ["Mo", "6c", 0.1459, 0.8541, 0.702], ["O", "2a", 0, 0, 0.0642], ["O", "2b", "1/3", "2/3", 0.8036], ["O", "6c", 0.1646, 0.8354, 0.3166], ["O", "6c", 0.4874, 0.5126, 0.5918]]}}, "values": {"volume_Å3_per_atom": 11.33, "density_g_per_cm3": 5.93, "formation_energy_eV_per_atom": -2.092, "band_gap_eV": 1.07, "least_direct_gap_eV": 1.14, "magnetic_order": "ferrimagnetic", "net_spin_moment_μB_per_formula_unit": 0.0, "largest_atomic_spin_moment_μB": 4.06}, "measured": ["Measured at an unlisted temperature: a = 5.800 Å and c = 10.242 Å (Abe et al., Journal of Solid State Chemistry, 2009; COD 1563739). The relaxed volume is 1.3% smaller. In the measured cell, the relaxed fractional coordinates put every atom within 0.02 Å of its measured place."], "notes_on_the_results": {"notes": ["Relaxed Mn₂Mo₃O₈: space group P6_3mc, 26 atoms in the primitive cell, 11.33 Å³ per atom, 5.93 g/cm³", "Neighbours: Mn1 has 4 O at 2.01 Å [MnO₄ tetrahedron, angles 100 to 117°]. Mn2 has 6 O (3 at 2.08 and 3 at 2.21 Å) [MnO₆ octahedron, angles 75 to 98°]. Mo has 6 O at 1.95 to 2.15 Å and 2 Mo at 2.51 Å [MoO₆ octahedron, angles 78 to 101°]. O1 has 3 Mo at 2.03 Å. O2 has 1 Mn at 2.01 Å and 3 Mo at 2.15 Å. O3 has 2 Mo at 1.95 Å and 1 Mn at 2.08 Å. O4 has 2 Mn at 2.01 and 2.21 Å and 2 Mo at 2.08 Å. The shortest Mn–Mo distance is 3.30 Å and Mn–Mn 3.40 Å.", "DFT ends in this structure both from the starting structure and from a learned potential's guess.", "Formation energy: −2.092 eV per atom, from antiferromagnetic δ-Mn (space group Im-3m, not its usual form), bcc Mo (space group Im-3m) and O₂ molecules.", "Magnetism: ferrimagnetic, with no net moment. Spins are opposed in all of the Mn1–Mn2 pairs at 3.40 Å and in all at 4.46 Å. The moments within atomic spheres, whose radii are about 0.4 of each atom's shortest bond and so grow with it, are Mn1 3.92, Mn2 −4.06 μB.", "This is the lowest state found from 30 collinear starts. On one structure close to the final one, rougher runs with fewer k-points give the states these energies in meV per Mn, by the share of Mn1–Mn2 pairs that are opposed: this order (all at 3.40 Å and all at 4.46 Å), −20; all at 3.40 Å and none at 4.46 Å, −19.1; 2/3 at 3.40 Å and all at 4.46 Å, −13.3; none at 3.40 Å and all at 4.46 Å, −6.1; parallel, 0. With each relaxed and with the full k-points, this state lies 21 meV per Mn below parallel spins.", "Band gap (SCAN): 1.07 eV, from the top of the valence bands at M in the spin of the negative moments to the bottom of the conduction bands at a point near k = (0.44, 0, 0) in the other. At their nearest, the two edges' k-points lie 0.08 Å⁻¹ apart. The least direct gap within one spin is 1.14 eV, at M. Here k is in the reciprocal axes of the conventional cell."]}, "run_times": {"this_calculation": ["VASP, SCAN single point, 16 runs (26 atoms, spin-polarised, light settings): from 11 min (18 k-points) to 38 min (75 k-points) on 4 vCPUs (AMD EPYC), summing to 6.5 h.", "VASP, SCAN single point, 37 runs (spin-polarised): from 5.0 min (26 atoms, 75 k-points, light settings) to 91 min (52 atoms, 54 k-points, light settings) on 16 vCPUs, summing to 16 h.", "The learned potential PET-OMat, finite-difference Hessian to precondition DFT's relaxation, 11 runs: from 10 s to 17 s (both of those: 26 atoms) on 4 vCPUs (AMD EPYC), summing to 2.4 min.", "VASP, SCAN relaxation, 9 runs (26 atoms, spin-polarised): from 15 min (32 k-points, 3 steps) to 56 min (32 k-points, 8 steps) on 16 vCPUs, summing to 5.4 h.", "VASP, SCAN relaxation, unfinished (52 atoms, 16 k-points, spin-polarised): 10 h on 32 vCPUs (AMD EPYC).", "VASP, SCAN relaxation, unconverged (26 atoms, 48 k-points, spin-polarised, 26 steps): 4.3 h on 32 vCPUs (AMD EPYC).", "VASP, SCAN single point with band energies (26 atoms, 60 k-points, bands at 66 k-points, spin-polarised): 83 min on 16 vCPUs (AMD EPYC).", "Together these used 846 vCPU-hours."]}}